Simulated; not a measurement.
{"formula": "Ta6Nb3Te2S3", "space_group": "P2_1/m", "property": "relaxed structure and formation energy", "method": {"name": "r²SCAN", "program": "dft", "known_error": "On compounds other than oxides and halides in our tests, it missed measured formation enthalpies by 0.06 eV per atom and volumes by 1.6% on average. Its competing phases and elements may have used any of our builds. Put on one zero, their energies agreed within 0.13 meV per atom in nine of ten, but about one magnetic run in fifty ended in another state."}, "notes": ["A learned potential took the relaxation's first steps, and DFT finished it. No distortion of lower symmetry was looked for, except any that an order of spins or orbitals brings, so the crystal may be unstable against one.", "The values with spin–orbit coupling rest on a further run, with no atom moved. All the others leave it out.", "The hull is built from a list of measured and predicted phases of these elements, in the same method. Most of those were relaxed by a learned potential and then loosely by DFT, which in a few left the potential's cell as it was.", "In our tests the cohesive energies of 22 transition metals missed by 0.4 eV per atom on average, and a compound carries its elements' errors in proportion.", "The states at the Fermi level are averaged over about 0.1 eV.", "A label such as Ta1 counts that element's sites, in the structure's order.", "The formation energy is relative to bcc Ta, bcc Nb, trigonal Te and orthorhombic S₈.", "Our list of phases has no other structure of this formula, so none was compared."], "values": {"formation_energy_eV_per_atom": -0.619, "energy_above_hull_meV_per_atom": 10, "cohesive_energy_eV_per_atom": 6.36, "band_gap_eV": 0.0, "states_at_fermi_level_per_eV_per_atom": 0.46, "unenhanced_sommerfeld_coefficient_mJ_per_K2_per_mol_of_atoms": 1.09, "density_g_per_cm3": 10.67, "volume_Å3_per_atom": 19.07, "magnetic_order": "none", "formation_energy_with_spin_orbit_eV_per_atom": -0.62, "band_gap_with_spin_orbit_eV": 0.0, "states_at_fermi_level_with_spin_orbit_per_eV_per_atom": 0.46, "dimensions_of_bonding": 3, "is_polar": false, "nearest_neighbours_Å": {"Nb–S": 2.48, "Ta–S": 2.48, "Ta–Ta": 2.83, "Ta–Te": 2.86}, "neighbours": {"Ta1": "14 Ta at 2.83 to 3.43 Å", "Ta2": "2 S at 2.51 Å (86° apart), 10 Ta at 2.83 to 3.43 Å and 2 Nb at 3.06 and 3.20 Å", "Ta3": "7 Ta at 2.86 to 3.43 Å, 4 Te at 2.86 Å and 2 Nb at 3.46 and 3.53 Å", "Ta4": "1 S at 2.62 Å, 10 Ta (6 at 2.85 to 2.90 and 4 at 3.25 to 3.43 Å), 2 Nb at 2.96 Å and 1 Te at 3.06 Å", "Ta5": "4 S (1 at 2.48, 2 at 2.50 and 1 at 3.07 Å), 7 Ta (4 at 2.87 to 2.98 and 3 at 3.37 to 3.43 Å) and 3 Nb (1 at 3.18 and 2 at 3.31 Å)", "Ta6": "1 S at 2.70 Å, 10 Ta at 2.85 to 3.43 Å, 2 Nb at 2.88 Å and 1 Te at 3.07 Å", "Nb1": "3 S at 2.53 Å, 2 Te at 2.87 Å, 4 Ta (2 at 2.88, 1 at 3.18 and 1 at 3.46 Å) and 4 Nb (2 at 3.06 and 2 at 3.43 Å)", "Nb2": "5 S (4 at 2.51 and 1 at 2.91 Å), 3 Ta (1 at 3.06 and 2 at 3.31 Å) and 7 Nb at 3.10 to 3.43 Å", "Nb3": "3 S (2 at 2.48 and 1 at 2.49 Å), 2 Te at 2.92 Å, 4 Ta (2 at 2.96, 1 at 3.20 and 1 at 3.53 Å) and 5 Nb (2 at 3.10, 1 at 3.20 and 2 at 3.43 Å)", "Te1 and Te2": "3 Ta at 2.86 to 3.07 Å, 2 Nb at 2.87 to 2.92 Å and 2 Te at 3.43 Å", "S1": "3 Ta (2 at 2.50 and 1 at 2.70 Å) and 3 Nb at 2.53 Å", "S2": "1 Ta at 2.48 Å and 3 Nb (1 at 2.49 and 2 at 2.51 Å)", "S3": "5 Nb (2 at 2.48, 2 at 2.51 and 1 at 2.91 Å) and 4 Ta (2 at 2.51, 1 at 2.62 and 1 at 3.07 Å)"}, "lowest_mixture_of_other_formulas": [{"formula": "Ta6S", "space_group": "P-1", "share_of_atoms": 0.5, "formation_energy_eV_per_atom": -0.322, "structure_is_from": "the Materials Project"}, {"formula": "Nb6Te3S5", "space_group": "P-6", "share_of_atoms": 0.4, "formation_energy_eV_per_atom": -1.031, "structure_is_from": "our own calculations"}, {"formula": "Nb3Te4", "space_group": "P6_3/m", "share_of_atoms": 0.1, "formation_energy_eV_per_atom": -0.559, "structure_is_from": "the Materials Project"}], "energy_above_that_mixture_meV_per_atom": 10}, "structure": {"cell": {"a": 12.297, "b": 3.431, "c": 13.657, "beta": 112.06}, "sites": [["Ta", "2e", 0.0186, 0.25, 0.0907], ["Ta", "2e", 0.1768, 0.25, 0.9509], ["Ta", "2e", 0.2479, 0.25, 0.3079], ["Ta", "2e", 0.784, 0.25, 0.8681], ["Ta", "2e", 0.8342, 0.25, 0.2207], ["Ta", "2e", 0.9548, 0.25, 0.7351], ["Nb", "2e", 0.0546, 0.25, 0.4376], ["Nb", "2e", 0.4067, 0.25, 0.9124], ["Nb", "2e", 0.4195, 0.25, 0.1507], ["Te", "2e", 0.5585, 0.25, 0.6699], ["Te", "2e", 0.7457, 0.25, 0.5225], ["S", "2e", 0.1075, 0.25, 0.6353], ["S", "2e", 0.6374, 0.25, 0.2311], ["S", "2e", 0.6621, 0.25, 0.9892]], "relaxed_in": "r²SCAN", "before_relaxation": {"source": "a calculated one from the Materials Project", "space_group": "P2_1/m", "cell": {"a": 12.359, "b": 3.44, "c": 13.653, "beta": 112.61}, "sites": [["Ta", "2e", 0.02, 0.25, 0.0915], ["Ta", "2e", 0.1774, 0.25, 0.9527], ["Ta", "2e", 0.2509, 0.25, 0.3115], ["Ta", "2e", 0.782, 0.25, 0.864], ["Ta", "2e", 0.8326, 0.25, 0.2189], ["Ta", "2e", 0.9536, 0.25, 0.734], ["Nb", "2e", 0.0563, 0.25, 0.4388], ["Nb", "2e", 0.4063, 0.25, 0.911], ["Nb", "2e", 0.4207, 0.25, 0.1549], ["Te", "2e", 0.5527, 0.25, 0.663], ["Te", "2e", 0.7428, 0.25, 0.5167], ["S", "2e", 0.1071, 0.25, 0.6363], ["S", "2e", 0.6389, 0.25, 0.2346], ["S", "2e", 0.6606, 0.25, 0.9874]]}}, "notes_on_the_results": {"notes": ["Through their 0 to 4 Te and 0 to 4 S, Ta2 to Ta6 each share edges with 0 to 2 Ta and 2 to 3 Nb, and corners with 4 to 7 Ta (Ta–S/Te–Ta 58 to 108°) and 1 to 8 Nb. Through its 2 Te and 3 S, Nb1 shares edges with 4 Ta and 4 Nb, and corners with 7 Ta. Through its 5 S, Nb2 shares edges with 3 Ta and 7 Nb, and corners with 8 Ta and 2 Nb (Nb–S–Nb 140°). Through its 2 Te and 3 S, Nb3 shares edges with 4 Ta and 5 Nb, and corners with 7 Ta and 2 Nb (Nb–S–Nb 140°).", "No lower state came from starting with parallel or opposed spins."]}, "run_times": {"relaxation_and_ground_state": ["The learned potential PET-MAD, first guess at the structure, which DFT may not use (28 atoms): 17 s on 4 vCPUs (Intel Xeon).", "r²SCAN single point, 11 runs (28 atoms): from 26 s (72 k-points, light settings) to 2.9 min (64 k-points, spin-polarised, light settings) on 4 vCPUs, summing to 16 min.", "r²SCAN single point (28 atoms, 64 k-points, spin-polarised, light settings): 4 s on one H100 GPU.", "r²SCAN single point (56 atoms, 36 k-points, spin-polarised, light settings): 68 s on 16 vCPUs (Intel Xeon 6975P-C).", "r²SCAN relaxation (28 atoms, 84 k-points, 9 steps): 1.8 min on 4 vCPUs (Intel Xeon 6975P-C).", "r²SCAN single point with band energies (28 atoms, 96 k-points, bands at 135 k-points): 4 s on one H100 GPU.", "r²SCAN single point with density of states (28 atoms, 42 k-points, 336-point k-mesh for the density of states): 91 s on 4 vCPUs (AMD EPYC).", "r²SCAN+SOC single point with density of states (28 atoms, 42 k-points, 336-point k-mesh for the density of states): 7 s on one H100 GPU.", "Together these used 97 vCPU-minutes and 14 s of an H100."]}}